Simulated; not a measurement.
{"formula": "MgTa4Pt5", "space_group": "P4/mmm", "property": "electric field gradients and quadrupole couplings", "method": {"name": "r²SCAN", "program": "dft", "known_error": "These runs use's own PAW data, which differ from the ground state's."}, "notes": ["The gradients are for atoms at rest. Vzz is the tensor's principal value of largest size. A coupling is the size of eQVzz/h, for the isotope's tabulated quadrupole moment Q (Stone, IAEA, INDC(NDS)-0833, 2021). A site's number counts its element's sites in the structure's order.", "Spin–orbit coupling is left out, which can move the gradients at and beside Ta and Pt. In our tests it moved some heavy elements' by next to nothing, and Bi's in Bi₂Se₃ by over half."], "caution": "Some of these results are doubtful; see the notes after them.", "values": {"sites": {"Mg": {"Vzz_1e21_V_per_m2": 0.1, "asymmetry": 0.0, "isotope": "25Mg", "quadrupole_coupling_size_MHz": 0.489, "highest_NQR_line_MHz": 0.147}, "Ta1": {"Vzz_1e21_V_per_m2": 3.29, "asymmetry": 0.0, "isotope": "181Ta", "quadrupole_coupling_size_MHz": 252, "highest_NQR_line_MHz": 54.1}, "Ta2": {"Vzz_1e21_V_per_m2": 6.53, "asymmetry": 0.0, "isotope": "181Ta", "quadrupole_coupling_size_MHz": 500, "highest_NQR_line_MHz": 107}, "Pt1": {"Vzz_1e21_V_per_m2": -20.3, "asymmetry": 0.0, "Vzz_axis": "along c"}, "Pt2": {"Vzz_1e21_V_per_m2": 9.97, "asymmetry": 0.0, "Vzz_axis": "along c"}, "Pt3": {"Vzz_1e21_V_per_m2": -20.6, "asymmetry": 0.0, "Vzz_axis": "along c"}}}, "structure": {"cell": {"a": 2.829, "c": 19.987}, "sites": [["Mg", "1a", 0, 0, 0], ["Ta", "2g", 0, 0, 0.1943], ["Ta", "2g", 0, 0, 0.3983], ["Pt", "1d", 0.5, 0.5, 0.5], ["Pt", "2h", 0.5, 0.5, 0.0964], ["Pt", "2h", 0.5, 0.5, 0.296]], "relaxed_in": "r²SCAN", "starting_structure": "a calculated one from the Alexandria database"}, "ground_state": {"method": "r²SCAN", "program": "dft", "energy_above_hull_meV_per_atom": 5, "magnetic_order": "none"}, "notes_on_the_results": {"notes": ["By Löwdin's projections in the DFT code, Pt1's d orbitals hold 8.82 electrons, and dxy + dx²−y² − (dxz + dyz)/2 − dz² is +0.04, with z along the axis of Vzz; Pt2's d orbitals hold 9.07 electrons, and dxy + dx²−y² − (dxz + dyz)/2 − dz² is −0.04, with z along the axis of Vzz; Pt3's d orbitals hold 8.82 electrons, and dxy + dx²−y² − (dxz + dyz)/2 − dz² is +0.03, with z along the axis of Vzz. These counts move charge from anions to cations, so they compare only between sites with like neighbours, and to about 0.03 electron. A positive imbalance makes Vzz more positive, but uneven p orbitals, which aren't counted, often outweigh it.", "The gradient at Pt1, Pt2 and Pt3 is what is left of large parts that cancel.", "At Mg, Ta1 and Ta2, a coarser mesh of k-points may change the gradient by up to a quarter, or by 0.04 × 10²¹ V/m² where it is small.", "We haven't compared a gradient at Pt1, Pt2 and Pt3 with measurement, so the known error doesn't cover it."]}, "run_times": {"this_property": ["r²SCAN single point with electric field gradients (10 atoms, 2,400 k-points): 70 s on 4 vCPUs (Intel Xeon).", "r²SCAN single point with electric field gradients on a coarser k-mesh as a check (10 atoms, 1,156 k-points): 2.4 min on 4 vCPUs (Intel Xeon).", "r²SCAN single point (10 atoms, 576 k-points): 28 s on 4 vCPUs (AMD EPYC).", "Together these used 16 vCPU-minutes."]}}